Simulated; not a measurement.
{"formula": "Pr2Ti2O5S2", "space_group": "I4/mmm", "property": "surface energy and band edges", "of": {"face": "(1 0 5)", "termination": "S (out of O3S2), with O at 1.61 Å, Ti at 1.88 Å, Pr at 2.06 Å, O3S (out of O3S2) at 3.01 Å and Pr at 3.99 Å beneath it as cut"}, "method": {"name": "r²SCAN on a slab", "program": "our DFT code"}, "notes": ["The cut isn't flat, but goes round some atoms.", "The cut breaks 13.6 Pr–S (2.87 to 3.10 Å), 3.4 Pr–O (2.53 Å) and 3.4 Ti–O (1.98 Å) bonds per nm², for the two new faces together.", "The slab is bare and stoichiometric. A learned potential (PET-OMat) chose its cut and starting positions, from which r²SCAN relaxed it.", "The remaining notes are on the crystal's structure and ground state.", "Pr is calculated as trivalent, with its 4f electrons held in the core, so their moment and levels are left out. Its PAW file is pslibrary's, regenerated with an added f projector that was set by agreement with VASP.", "Pr's filled 4f level can really lie above the anions' bands, and narrow the gap greatly.", "The gap in r²SCAN is typically 20 to 30% too narrow, by our tests."], "caution": "Some of these results are doubtful; see the notes after them.", "structure": {"cell": {"a": 3.866, "c": 23.421}, "sites": [["Pr", "4e", 0, 0, 0.3351], ["Ti", "4e", 0, 0, 0.0765], ["O", "2a", 0, 0, 0], ["O", "8g", 0, 0.5, 0.0949], ["S", "4e", 0, 0, 0.2029]], "relaxed_in": "r²SCAN", "starting_structure": "a measured one from the Crystallography Open Database", "slab": {"atoms": 44, "thickness_A": 11.9, "surface_cell": {"a": 3.87, "b": 15.31, "gamma": 97.3}}}, "values": {"surface_energy_J_per_m2": null, "ionisation_energy_eV": null, "electron_affinity_eV": null}, "ground_state": {"method": "r²SCAN", "program": "our DFT code", "energy_above_hull_meV_per_atom": 0, "magnetic_order_without_4f_moments": "none"}, "notes_on_the_results": {"notes": ["More than 3.5 Å below the face, neighbouring atoms move 0.5 Å against each other as the slab relaxes, so it may no longer be a piece of this crystal. So its figures are unreliable, and none is given as a value."], "on_the_method": {"known_error": "None applies, since it gives no value."}}, "run_times": {"this_property": ["The learned potential PET-OMat, first guess at the structure, which DFT may not use (11 atoms): 9 s on 4 vCPUs (Intel Xeon).", "The learned potential PET-OMat, screening and relaxations of candidate slabs, 3 runs (at most 128 atoms): from 69 s (1 face) to 5.8 min (12 faces) on 16 vCPUs (AMD EPYC), summing to 9.8 min.", "Our DFT code, r²SCAN relaxation in a fixed cell (11 atoms, 25 k-points, cell with vacuum, 4 steps): 11 s on 4 vCPUs (Intel Xeon Platinum 8375C).", "Our DFT code, r²SCAN relaxation in a fixed cell, 4 runs (cell with vacuum): from 9 s (22 atoms, 25 k-points, 3 steps) to 96 s (77 atoms, 5 k-points, 10 steps) on 16 vCPUs (Intel Xeon), summing to 4.0 min.", "Our DFT code, r²SCAN single point, 6 runs: from 8 s (11 atoms, 16 k-points, cell with vacuum) to 29 s (11 atoms, 108 k-points) on 4 vCPUs (Intel Xeon), summing to 1.8 min.", "Our DFT code, r²SCAN single point, 4 runs (cell with vacuum): from 14 s (55 atoms, 4 k-points) to 86 s (77 atoms, 12 k-points) on 16 vCPUs, summing to 2.9 min.", "Our DFT code, r²SCAN single point with band energies, 2 runs (cell with vacuum): 13 s (22 atoms, 36 k-points, bands at 23 k-points) and 3.8 min (77 atoms, 12 k-points, bands at 24 k-points) on 16 vCPUs (Intel Xeon).", "Our DFT code, r²SCAN single point with band energies, 2 runs (11 atoms, bands at 1 k-point): 10 s (49 k-points) and 11 s (147 k-points) on 4 vCPUs (Intel Xeon).", "Our DFT code, HSE06 single point with band energies (11 atoms, 147 k-points, bands at 2 k-points): 2.1 min on 16 vCPUs (AMD EPYC).", "Our DFT code, HSE06 single point, 2 runs (cell with vacuum): 46 s (11 atoms, 16 k-points) and 43 min (55 atoms, 4 k-points) on 16 vCPUs.", "Together these used 18 vCPU-hours.", "These runs were for 3 cuts of its faces together."]}}